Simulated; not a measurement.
{"property": "adsorption energy", "adsorbate": "NH3", "adsorbate_name": "ammonia", "adsorbate_formula": "H3N", "surface": "bare Cu(100)", "series": ["Adsorption of the hydrides of C, N, O and F on bare Cu(100), changing the element", "Adsorption of the hydrides of group 15 on bare Cu(100), changing the element", "Adsorption of NHx on bare Cu(100), changing the number of H", "Adsorption of NH3 on bare Cu, changing the face"], "definition": "The energy of the slab with one adsorbate, less those of the relaxed clean slab and the free adsorbate, so that a negative one means binding. It has no zero-point, thermal or spin–orbit term.", "method": "Plane-wave PAW DFT in our DFT code, with a dipole correction and Gaussian smearing of 0.2 eV, extrapolated to none. r²SCAN+rVV10 relaxed the slabs at a cutoff of 570 eV with a shifted 2×2 mesh, and their energies are single points with a shifted 4×4 mesh. rev-vdW-DF2, vdW-DF2 and RPBE each relaxed the lowest structure and its references again, with no search of its own (so a looser form may be lower in it) and with the slab scaled to its own lattice, at 510 eV (570 for vdW-DF2). VASP 6.6.1 repeated the main single points at 600 eV, from two starts of the spins and with a free moment. Its slabs had real-space projectors, and each of their starts began with a rough run in RPBE. The free adsorbate is in a box, at Γ with 0.01 eV of smearing. Our DFT code's cutoffs are the middle of a smooth edge, and its single points have its search for lower electronic states. The slab's runs have no spin.", "slab": "The slab was cut from the bulk crystal, with 4 atomic layers. The lowest 2 are held at the bulk's places. Its cell has 64 Cu, and one adsorbate on one side, which is 0.99 per nm².", "search": "The learned potential PET-MAD with D3 and another learned potential proposed poses from 208 starts and 48 further moves. DFT took a few steps in 8 trials, and went on to relax 3. The search was for the whole molecule, and didn't look for its reactions, whose products may lie much lower. Starts were put in contact, so a barrier may lie between the gas and a structure here.", "known_errors": "Against 16 measured energies of NH₃ and small organic molecules on Cu, Ag, Au and Pt, r²SCAN+rVV10 failed our check. It missed them by 0.22 eV on average (31% of their mean), always binding too strongly, and changes between like cases by 0.22 eV (42%). The other methods' errors in the energies were 11% in rev-vdW-DF2, 34% in vdW-DF2 and 55% in RPBE (4 cases). Against the RPA on its own structures, on Cu, Ru, Mo and TiN, r²SCAN+rVV10 bound molecules more strongly by 0.42 eV on average (44%, in 38 cases), and atoms and radicals by 0.45 eV (12%, in 17). rev-vdW-DF2 did so by 21% and 13%. In 70 random cases, two searches that were at least as thorough as this one differed by over 0.05 eV in five (by up to 1.2 eV, or about 50%), and in a sixth only one of them found a minimum with the molecule whole. So a lower structure is missed in a few per cent or more. In 25 cases, 1.3 to 2 times the area moved the energy by 0.02 eV on average (1%), and 0.19 at most. On ten metallic faces two more held layers moved CO's and O's energies by 0.06 eV on average (2%), and by 0.13 at most.", "adsorption_energy_eV": {"r²SCAN+rVV10": -0.89, "rev-vdW-DF2": -0.76, "vdW-DF2": -0.57, "RPBE": -0.36, "r²SCAN+rVV10 in VASP": -0.89}, "agreement": "The 4 functionals agree on the sign. They span 0.53 eV, or 60% of r²SCAN+rVV10's value.", "log10_of_the_desorption_rate_per_s": {"about": "Only an estimate, which takes the binding energy for the barrier. Its prefactor of 1e15 per second is assumed, and could be off by two or three powers of ten. Each 0.1 eV of error in the energy is about another, and r²SCAN+rVV10 mostly binds too strongly, so the true rate is probably higher, and may lie outside the range. A reaction may come first.", "150 °C": {"r²SCAN+rVV10": 4, "range_over_the_functionals": [4, 11]}, "300 °C": {"r²SCAN+rVV10": 7, "range_over_the_functionals": [7, 12]}}, "in_r²SCAN+rVV10": {"geometry": {"about": "A bond here is a distance within 0.4 Å of the sum of two covalent radii, or 0.3 Å with H.", "binding": "Its N is bonded to 1 Cu of the surface.", "bonds_to_the_surface": {"adsorbate N (which had bonds to 3 H) to surface Cu": {"ang": [2.07], "bond_index_ICOBI": [0.2]}}, "height_of_its_lowest_N_over_the_outermost_Cu_ang": 2.22, "its_most_changed_bonds_free_and_adsorbed_ang": {"N–H": [[1.013, 1.016], [1.013, 1.016], [1.013, 1.016]]}, "angles_free_and_adsorbed_deg": {"at its bonded N": [[106.4, 106.5, 106.5], [107.8, 107.9, 107.9]]}, "largest_move_in_the_slab_but_for_H_ang": {"Cu": 0.15}, "shortest_distance_to_its_periodic_images_ang": 8.45}, "parts_of_the_energy_eV": {"straining_the_slab": 0.06, "straining_the_adsorbate": 0.0, "joining_the_two_in_those_shapes": -0.95}, "rVV10's_term_within_the_whole_eV": -0.15, "bader_charges_e": {"net_on_the_adsorbate's_atoms": 0.09, "at_its_closest_bonds_before_and_after": {"adsorbate N (which had bonds to 3 H)": [-1.05, -1.1], "surface Cu": [-0.02, 0.19]}}, "dipole_of_the_free_adsorbate_debye": 1.5, "work_function_clean_and_covered_eV": [4.66, 3.79], "d_band_centre_of_the_clean_site_from_the_fermi_level_eV": {"Cu": -2.5}, "vibrations": {"about": "Harmonic and unscaled. The slab is fixed but for atoms bonded to the adsorbate (unless 6.5 or more times as heavy as their partner), so some modes are partly the slab's. The zero-point change is with all of it fixed. The adsorbed list has only modes with over 12% of their kinetic energy on the adsorbate. Modes against the surface are rough, and those under 100 cm⁻¹ aren't listed.", "free_per_cm": [3594, 3594, 3467, 1668, 1667, 1039], "adsorbed_per_cm": [3547, 3545, 3417, 1636, 1634, 1165, 510, 510, 326, 128], "change_of_zero_point_energy_on_adsorption_eV": 0.09}, "other_relaxed_structures": [{"binding": "Its N is near enough to the surface's Cu for a long or partial bond.", "closest_bonds": ["adsorbate N (which had bonds to 3 H) to surface Cu, 2.61 Å"], "energy_from_the_same_zero_eV": -0.33}], "structure": {"about": "In Å, from the slab's nearest atom, with z along the outward normal.", "cell_ang": [[10.07, 0.0, 0.0], [0.0, 10.07, 0.0], [0.0, 0.0, 22.0]], "adsorbate": ["N 0.04 0.02 2.07", "H -0.89 0.17 2.45", "H 0.39 -0.86 2.44", "H 0.64 0.76 2.41"], "nearest_atoms_of_the_slab": ["Cu 0.00 0.00 0.00", "Cu -2.55 0.00 -0.16", "Cu 0.00 -2.55 -0.16", "Cu 0.00 2.56 -0.16", "Cu 2.56 0.00 -0.16", "Cu 2.52 2.52 -0.16", "Cu 2.52 -2.52 -0.16", "Cu -2.52 2.52 -0.16", "Cu -2.52 -2.52 -0.16", "Cu 1.24 1.24 -1.87"]}}, "as_the_other_functionals_relaxed_it": {"rev-vdW-DF2": {"lattice_longer_by_percent": 1.3, "bond_from_its_N_to_Cu_ang": 2.09}, "vdW-DF2": {"lattice_longer_by_percent": 5.4, "bond_from_its_N_to_Cu_ang": 2.18}, "RPBE": {"lattice_longer_by_percent": 3.2, "bond_from_its_N_to_Cu_ang": 2.16}}, "orbital_levels_from_the_vacuum_eV": {"about": "An empty level within 1.2 eV of the vacuum is left out.", "r²SCAN+rVV10": {"free_adsorbate": {"highest_filled": -6.49}}}, "runs_below": "They are those on the slab with its adsorbate, and any that ran out of memory. The references' had like inputs, and are left out with their warnings. The first steps were stopped after six on purpose, which our DFT code can call a failure.", "run_times": ["relaxations with a learned potential, and not DFT (68 atoms): 10 s on one shared H100.", "search for poses with the learned potential PET-MAD-S 1.6.0 and D3 (68 atoms): 998 s on 16 vCPUs (AMD EPYC).", "r²SCAN+rVV10 first steps from several poses in our DFT code, 2 runs (68 atoms): 573 to 940 s each on 8 vCPUs (AMD EPYC).", "r²SCAN+rVV10 relaxation in our DFT code, 2 runs (68 atoms): 75 to 171 s each on 8 vCPUs (AMD EPYC).", "r²SCAN+rVV10 forces at displaced structures, for vibrations, in our DFT code (68 atoms): 1,416 s on 8 vCPUs (AMD EPYC).", "r²SCAN+rVV10 single point in our DFT code, 2 runs (68 atoms): 221 to 534 s each on 16 vCPUs (AMD EPYC).", "rev-vdW-DF2 relaxation in our DFT code (68 atoms): 247 s on 8 vCPUs (AMD EPYC).", "rev-vdW-DF2 single point in our DFT code (68 atoms): 78 s on 16 vCPUs (AMD EPYC).", "vdW-DF2 relaxation in our DFT code (68 atoms): 342 s on 8 vCPUs (AMD EPYC).", "vdW-DF2 single point in our DFT code (68 atoms): 97 s on 16 vCPUs (AMD EPYC).", "RPBE relaxation in our DFT code (68 atoms): 140 s on 8 vCPUs (AMD EPYC).", "RPBE single point in our DFT code (68 atoms): 51 s on 16 vCPUs (AMD EPYC)."]}